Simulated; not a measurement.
{"formula": "BaScPd", "space_group": "P4/nmm", "property": "optical response and colour of a metal", "method": {"name": "r²SCAN", "program": "dft", "known_error": "In our tests on 21 metals, its reflectance near 633 nm missed the measured one by 4 percentage points in the median, but by 19 to 28 in copper, TiN and AuAl₂, and in an earlier test by 38 in VN."}, "notes": ["The spectrum is that of independent particles, without local fields or spin–orbit coupling. The free electrons' damping isn't calculated, but taken as 0.1 eV. The transitions between bands are smeared by 0.1 eV, and their lifetimes, which would smooth peaks and dips, are left out.", "A reflectance is a flat surface's at normal incidence, and the colour is that of its mirror reflection in daylight. They and ε are means over polarisations. The film is free-standing and has that mean ε, and the sunlight is AM1.5G. The sphere is far smaller than the wavelength, and a value for a range is a mean over photon energy.", "Local fields would change ε most for light polarised perpendicular to its layers.", "The lowest plasmon is taken as the first energy at which ε₁ rises through zero with an ε₂ under 2, or under 5 if that zero is sharp. The strongest peak of energy loss can lie far higher. Over 8 eV ε₁ often grazes zero, so the plasmon can be many eV wide, and another zero could have counted. Its energy hasn't been tested against measurement."], "structure": {"origin_choice": 2, "cell": {"a": 4.524, "c": 9.68}, "sites": [["Ba", "2c", 0.25, 0.25, 0.3198], ["Sc", "2a", 0.75, 0.25, 0], ["Pd", "2c", 0.25, 0.25, 0.8429]], "relaxed_in": "r²SCAN", "starting_structure": "a calculated one from the Alexandria database"}, "values": {"unscreened_plasma_energy_of_free_electrons_eV": 2.6, "least_unscreened_plasma_energy_over_polarisations_eV": 1.69, "polarisation_of_plasmon_and_onset": "across c", "lowest_plasmon_eV": 8.87, "interband_onset_eV": null, "reflectance_percent": {"450 nm": 33, "550 nm": 55, "633 nm": 59, "650 nm": 58}, "permittivity_at_633_nm": {"ε1": -6.5, "ε2": 11}, "interband_ε2": {"0.5 eV": 40, "0.75 eV": 26, "1 eV": 22, "1.25 eV": 27, "1.5 eV": 23, "2 eV": 11, "3 eV": 5.3, "5 eV": 4.9}, "plasmonic_quality_−ε1/ε2_at_633_nm": 0.57, "colour_CIELAB": {"L*": 79, "a*": 1, "b*": 24, "C*": 24}, "sunlight_absorbed_by_an_opaque_piece_percent": 47, "daylight_through_a_10_nm_film_percent": 50, "width_of_hyperbolic_range_eV": 0.0, "absorption_of_a_small_sphere_in_water_um2_per_um3": {"400 to 700 nm": 34, "700 to 1350 nm": 6.6}, "mean_interband_ε2_from_800_to_2500_nm": 26}, "ground_state": {"method": "r²SCAN", "program": "dft", "energy_above_hull_meV_per_atom": 107, "magnetic_order": "none"}, "notes_on_the_results": {"notes": ["The free electrons' plasma energy is 2.60 eV (2.9 across c and 1.7 along c). The plasmon is given for light polarised across c, where the crystal conducts best. That polarisation's ε₁ first rises through zero at 0.99 eV, but with an ε₂ of 19 that is too damped to count as a plasmon. The lowest zero that is sharp, or has little loss, is the plasmon at 8.87 eV. By axis, the lowest plasmons are: none under 8 eV (a zero at 0.99 eV is too damped) across c and 6.12 eV (a zero at 0.18 eV is too damped) along c.", "Up to 8 eV, the mean ε₂ of the transitions between bands has local peaks of 27 at 1.3 eV and 8.0 at 3.7 eV. For light polarised across c, the ε₂ of the transitions between bands is already over 1 at 0.3 eV, the lowest energy that is looked at, so no onset is given. A clear window, in which it stays under 1 just above the plasmon, is looked for only where the plasmon lies under 5 eV.", "At 633 nm, by axis, ε is −3.1 + 12i across c and −13 + 9.5i along c. Depending on the polarisation, it reflects 52% across c and 75% along c, a contrast of 24 points by the unrounded values.", "Between 0.5 and 5 eV, a small sphere of it in water absorbs with its most prominent peak at 2.44 eV, where its cross-section for each volume is 50 μm² per μm³ and ε is −3.2 + 3.6i for the polarisation that absorbs most. By 5 eV that cross-section has risen further, to 90. The sphere's plasmon needs ε₁ near −3.5 and a small ε₂.", "From 0.3 eV, the lowest energy that is looked at, to 0.99 eV, ε₁ is negative for one polarisation and positive for another, and that is the widest of several such stretches. But to count as hyperbolic it has to be larger in size than ε₂ in both, and no such range is 0.05 eV wide. Within that stretch it comes nearest at 0.32 eV, where ε is −44 + 72i across c and 24 + 51i along c."]}, "run_times": {"this_property": ["r²SCAN single point with independent-particle optics (6 atoms, 294 k-points, 147-point k-mesh for the optics, 124 bands, k·p interpolation between the k-points): 74 s on 4 vCPUs (Intel Xeon)."]}}